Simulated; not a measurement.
{"formula": "CrAuAl2", "space_group": "P4/mmm", "property": "Bader charges", "method": {"name": "r²SCAN, with Bader's analysis of the density", "program": "our DFT code", "known_error": "In our tests on over 100 crystals, our DFT code's and VASP's mean charges of an element differed by 0.01 e in the median, and by about 0.3 e at most, in perchlorates, where our DFT code's match a calculation with all the electrons."}, "notes": ["Sites are numbered by element in the order of the structure's list, and are given only where an element's atoms differ by 0.05 e or more.", "A range is over the atoms of one site, which the magnetic order or its distortion makes unlike.", "A Bader charge is not an oxidation state: in a salt it's usually smaller, and in an alloy it also counts how the atoms share the space.", "Our own script averages the atoms' charges, and gives any maximum of the density on a bond between two like atoms of a non-metal or metalloid to those atoms.", "Electrons between the atoms, as in an electride, count as an atom's unless the density has a maximum there.", "The values leave out spin–orbit coupling.", "The remaining notes are on the crystal's structure and ground state.", "r²SCAN puts the magnetic metals Cr, Fe and Co too low in energy beside many of their compounds, so one that has been made can seem unstable, most of all where that element is among its competing phases.", "r²SCAN can give a metal moments that are too large, or that the real one lacks, and can choose the wrong order."], "structure": {"cell": {"a": 3.984, "c": 3.79}, "sites": [["Cr", "1a", 0, 0, 0], ["Au", "1c", 0.5, 0.5, 0], ["Al", "2e", 0, 0.5, 0.5]], "relaxed_in": "r²SCAN", "starting_structure": "a calculated one from the Alexandria database"}, "values": {"mean_charges_e": {"Cr": 0.35, "Au": -2.51, "Al": 1.08}, "charges_of_unlike_sites_e": {"Al": {"from": 1.03, "to": 1.11}}, "mean_basin_volumes_Å3": {"Cr": 13.2, "Au": 26.8, "Al": 10.1}}, "ground_state": {"method": "r²SCAN", "program": "our DFT code", "energy_above_hull_meV_per_atom": 76, "magnetic_order": "antiferromagnetic"}, "run_times": {"this_property": ["Our DFT code, r²SCAN single point with Bader charges (16 atoms, 864 k-points, spin-polarised): 28 s on 16 vCPUs (AMD EPYC)."]}}